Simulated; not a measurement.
{"formula": "Y12Co6Pd", "space_group": "Im-3", "property": "magnetocrystalline anisotropy and orbital moments", "method": {"name": "r²SCAN with spin–orbit coupling, by second variation with a local stand-in for r²SCAN's exchange–correlation kernel in the spins' response", "program": "dft", "known_error": "We haven't tested its orbital moments against measurements."}, "notes": ["Orbital moments are means over a site's atoms, within atomic spheres, in second variation, and positive where parallel to the atom's spin.", "The finest k-mesh has 125 points, with 239 empty bands and a smearing of 0.1 eV.", "The remaining notes are on the crystal's structure and ground state.", "r²SCAN puts the magnetic metals Cr, Fe and Co too low in energy beside many of their compounds, so one that has been made can seem unstable, most of all where that element is among its competing phases.", "r²SCAN can give a metal moments that are too large, or that the real one lacks, and can choose the wrong order."], "caution": "The crystal's structure or ground state is in some doubt; see the notes after the results.", "structure": {"cell": {"a": 9.632}, "sites": [["Y", "24g", 0, 0.1927, 0.2999], ["Co", "12e", 0.1119, 0, 0.5], ["Pd", "2a", 0, 0, 0]], "relaxed_in": "r²SCAN", "starting_structure": "a calculated one from the Alexandria database"}, "values": {"anisotropy_constant_MJ_per_m3": null, "orbital_moments_μB": {"spins along a": {"Y": -0.004, "Co": 0.038, "Pd": -0.005}}}, "ground_state": {"method": "r²SCAN", "program": "dft", "energy_above_hull_meV_per_atom": 62, "magnetic_order": "ferrimagnetic", "kind_of_order_is_decided_in_this_method": false}, "notes_on_the_results": {"notes": ["Spin–orbit coupling is added to the collinear state by second variation. In r²SCAN the spin moments within atomic spheres are Y −0.12, Co 0.86, Pd −0.03 μB.", "The crystal and its order are cubic, so to second order in the coupling no direction is favoured. The fourth-order constant that is left isn't calculated. In a metal it is usually some hundredths of a MJ/m³, but can be much more where an atom has a large orbital moment.", "The remaining notes are on the crystal's structure and ground state.", "The magnetic order is undecided, since the lowest states are too close to rank with confidence."]}, "run_times": {"this_property": ["r²SCAN single point with force-theorem magnetic anisotropy, stopped by an error (19 atoms, 5×5×5 k-mesh, spin-polarised): 1.7 min on 16 vCPUs (Intel Xeon).", "r²SCAN single point with force-theorem magnetic anisotropy (19 atoms, 5×5×5 k-mesh, spin-polarised): 4.9 min on 16 vCPUs (Intel Xeon).", "Together these used 1.7 vCPU-hours."]}}